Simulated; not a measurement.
{"formula": "Y3Mn2Co7", "space_group": "R-3m", "property": "electric field gradients and quadrupole couplings", "method": {"name": "r²SCAN", "program": "dft", "known_error": "In our tests on 74 crystals, none a known magnet or with a U, 83 quadrupole couplings lay typically 10% from the measured ones, but small ones can be far off, and in four salts with nearly degenerate d orbitals Fe's Mössbauer splittings were mostly 1.6 to 3 times too large."}, "notes": ["The gradients are for atoms at rest. Vzz is the tensor's principal value of largest size. A coupling is the size of eQVzz/h, for the isotope's tabulated quadrupole moment Q (Stone, IAEA, INDC(NDS)-0833, 2021). A site's number counts its element's sites in the structure's order.", "The gradients are those of the magnetic state, whose order, uneven filling of the orbitals or slight distortion can give a site a gradient or an asymmetry that the structure's symmetry forbids. Where it makes a site's atoms differ, the largest is given. An NQR line leaves out the hyperfine field of that order, which would split it.", "The remaining notes are on the crystal's structure and ground state.", "r²SCAN puts the magnetic metals Cr, Fe and Co too low in energy beside many of their compounds, so one that has been made can seem unstable, most of all where that element is among its competing phases.", "r²SCAN can give a metal moments that are too large, or that the real one lacks, and can choose the wrong order."], "caution": "Some of these results are doubtful; see the notes after them.", "values": {"sites": {"Y1": {"Vzz_1e21_V_per_m2": 6.66, "asymmetry": 0.0}, "Y2": {"Vzz_1e21_V_per_m2": 1.84, "asymmetry": 0.0}, "Mn": {"Vzz_1e21_V_per_m2": -4.72, "asymmetry": 0.0, "isotope": "55Mn", "quadrupole_coupling_size_MHz": 37.7, "highest_NQR_line_MHz": 11.3}, "Co1": {"Vzz_1e21_V_per_m2": 1.05, "asymmetry": 0.0, "Vzz_axis": "along c", "isotope": "59Co", "quadrupole_coupling_size_MHz": 10.6, "highest_NQR_line_MHz": 2.27}, "Co2": {"Vzz_1e21_V_per_m2": 3.32, "asymmetry": 0.85, "Vzz_axis": "at right angles to c", "isotope": "59Co", "quadrupole_coupling_size_MHz": 33.8, "highest_NQR_line_MHz": 6.67}}}, "structure": {"cell": {"a": 5.138, "c": 23.871}, "sites": [["Y", "3a", 0, 0, 0], ["Y", "6c", 0, 0, 0.1406], ["Mn", "6c", 0, 0, 0.3326], ["Co", "3b", 0, 0, 0.5], ["Co", "18h", 0.1677, 0.8323, 0.2487]], "relaxed_in": "r²SCAN", "starting_structure": "a calculated one from the Alexandria database"}, "ground_state": {"method": "r²SCAN", "program": "dft", "energy_above_hull_meV_per_atom": 35, "magnetic_order": "ferromagnetic"}, "notes_on_the_results": {"notes": ["By Löwdin's projections, Co1's d orbitals hold 7.77 electrons, and dxy + dx²−y² − (dxz + dyz)/2 − dz² is +0.20, with z along the axis of Vzz; Co2's d orbitals hold 7.81 electrons, and dxy + dx²−y² − (dxz + dyz)/2 − dz² is −0.01, with z along the axis of Vzz. These counts move charge from anions to cations, so they compare only between sites with like neighbours, and to about 0.03 electron. A positive imbalance makes Vzz more positive, but uneven p orbitals, which aren't counted, often outweigh it.", "At Y1, Y2 and Mn, a coarser mesh of k-points may change the gradient by up to a quarter, or by 0.04 × 10²¹ V/m² where it is small.", "Where the asymmetry is near 1, Vzz's sign and axis say little."]}, "run_times": {"this_property": ["r²SCAN single point with electric field gradients, 2 runs (12 atoms, spin-polarised): 38 s (500 k-points) and 69 s (1,323 k-points) on 16 vCPUs (AMD EPYC).", "r²SCAN single point (12 atoms, 500 k-points, spin-polarised): 32 s on 16 vCPUs (AMD EPYC).", "Together these used 37 vCPU-minutes."]}}